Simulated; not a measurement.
{"formula": "KNaFeSi4O10", "space_group": "P-1", "property": "surface energy and band edges", "of": {"face": "(0 1 -1)", "termination": "O, with Fe at 1.04 Å beneath it as cut"}, "method": {"name": "r²SCAN+U (U = 2.5 eV on Fe) on a slab", "program": "dft", "known_error": "Magnets with a gap are untested, and on ten faces of other crystals ionisation energies were on average 0.8 eV too low in r²SCAN and 0.4 eV off in HSE06, and up to 1.7 and 1.1 too low. No slab in those tests had a U."}, "notes": ["The slab was started in the crystal's magnetic order, and no other was tried at the face.", "The band edges are the crystal's own, and leave out the face's states in the gap.", "The moments are sizes, for each element's outermost atoms, however deep those lie. Each is within a sphere whose radius is about 0.4 of its atom's shortest bond, so a change in that bond at the face changes the value by that alone.", "The cut isn't flat, but goes round some atoms.", "The slab is bare and stoichiometric. A learned potential (PET-OMat) chose its cut and starting positions, from which r²SCAN+U relaxed it, with its middle held. A reconstruction may have been missed.", "The remaining notes are on the crystal's structure and ground state.", "In our tests on oxides, the gap in r²SCAN with a U missed measured ones by 0.5 eV on average, and was about as often too wide as too narrow.", "r²SCAN+U can choose the wrong magnetic order, or give one to a crystal that really has none."], "caution": "Some of these results are doubtful; see the notes after them.", "structure": {"cell": {"a": 6.99, "b": 8.118, "c": 9.952, "alpha": 104.68, "beta": 101.24, "gamma": 114.37}, "sites": [["K", "2i", 0.1742, 0.3067, 0.0096], ["Na", "2i", 0.2485, 0.7823, 0.4093], ["Fe", "2i", 0.2503, 0.1992, 0.5918], ["Si", "2i", 0.1024, 0.8674, 0.7283], ["Si", "2i", 0.2537, 0.5847, 0.7849], ["Si", "2i", 0.3275, 0.1278, 0.2709], ["Si", "2i", 0.424, 0.8051, 0.1316], ["O", "2i", 0.0853, 0.908, 0.5797], ["O", "2i", 0.0865, 0.6561, 0.7115], ["O", "2i", 0.0946, 0.1296, 0.2079], ["O", "2i", 0.147, 0.355, 0.7173], ["O", "2i", 0.2789, 0.9175, 0.1592], ["O", "2i", 0.2925, 0.648, 0.9618], ["O", "2i", 0.3323, 0.0372, 0.8639], ["O", "2i", 0.3941, 0.1458, 0.4377], ["O", "2i", 0.4371, 0.6981, 0.2427], ["O", "2i", 0.4934, 0.6991, 0.7651]], "relaxed_in": "r²SCAN+U (U = 2.5 eV on Fe)", "starting_structure": "a measured one from the Crystallography Open Database", "slab": {"atoms": 102, "thickness_A": 20.5, "surface_cell": {"a": 6.99, "b": 9.95, "gamma": 99.8}}}, "values": {"surface_energy_J_per_m2": 0.64, "ionisation_energy_eV": 4.21, "electron_affinity_eV": 1.56, "gap_at_face_eV": 2.19, "empty_surface_states_below_conduction_bottom_eV": 0.45, "tensile_surface_stress_averaged_over_directions_N_per_m": 0.6, "outer_atoms_move_out_from_slab_middle_A": {"O": -0.03}, "moment_within_spheres_of_topmost_atoms_μB": {"Fe": 3.28}, "their_moment_within_spheres_in_the_crystal_μB": {"Fe": 3.4}}, "ground_state": {"method": "r²SCAN+U", "program": "dft", "energy_above_hull_meV_per_atom": 0, "magnetic_order": "ferromagnetic", "kind_of_order_is_decided_in_this_method": false}, "notes_on_the_results": {"notes": ["Those differ slightly, which adds to the error of any difference between the runs, and can by itself fail a check.", "Relaxing moves K atoms by up to 1.9 Å, so the values are of a face that has rearranged, and may no longer end as it was cut.", "A calculation of the band edges in HSE06 failed.", "The surface stress isn't converged with thickness: a thinner slab gives 0.3 N/m.", "The cut breaks 8.8 K–O (2.74 to 3.01 Å), 8.8 Na–O (2.45 to 2.97 Å) and 5.8 Fe–O (2.12 to 2.14 Å) bonds per nm², for the two new faces together.", "In the slab's middle, the orbitals that have a U started from the crystal's own filling. Near its faces they went on from a thinner slab's, which had started from that too. The free atoms were slightly shaken. Some or all of the outer Fe ions ended in another filling than the crystal's. The outer ions' other fillings weren't searched, and one may lie lower.", "The remaining notes are on the crystal's structure and ground state.", "The lowest calculated mixture of competing phases rests on the fitted energy of Fe, with which that metal's compounds are usually off by 0.1 eV for each of its atoms, and seldom by over 0.3. Alloys and other metal-rich compounds of Fe are left out in r²SCAN+U, and one of them might lower the mixture.", "The magnetic order is undecided, since the lowest states are too close to rank with confidence."]}, "run_times": {"this_property": ["The learned potential PET-OMat, first guess at the structure, which DFT may not use (34 atoms): 15 s on 4 vCPUs (Intel Xeon).", "The learned potential PET-OMat, screening and relaxations of candidate slabs, 4 runs: from 2.1 min (at most 96 atoms, 1 face) to 14 min (at most 200 atoms, 9 faces) on 16 vCPUs (AMD EPYC), summing to 27 min.", "r²SCAN+U relaxation in a fixed cell (68 atoms, 6 k-points, spin-polarised, cell with vacuum, 10 steps): 27 min on 16 vCPUs (AMD EPYC).", "r²SCAN+U single point, 12 runs (spin-polarised): from 18 s (34 atoms, 3×3×3 k-mesh) to 3.4 min (102 atoms, 9 k-points, cell with vacuum) on 16 vCPUs, summing to 15 min.", "r²SCAN+U relaxation in a fixed cell, 8 runs (spin-polarised): from 91 s (68 atoms, 6 k-points, cell with vacuum, 8 steps) to 10 min (102 atoms, 6 k-points, cell with vacuum, 12 steps) on 16 vCPUs, summing to 34 min.", "r²SCAN+U single point with band energies, 4 runs (spin-polarised): from 20 s (34 atoms, 18 k-points, bands at 1 k-point) to 7.2 min (102 atoms, 9 k-points, bands at 17 k-points, cell with vacuum) on 16 vCPUs (Intel Xeon), summing to 19 min.", "HSE06 single point with band energies (34 atoms, 18 k-points, bands at 1 k-point, spin-polarised): 1.9 min on 16 vCPUs (Intel Xeon).", "HSE06 single point, unfinished, 2 runs (68 atoms, 4 k-points, spin-polarised, cell with vacuum): 5.0 to 6.3 h each on 16 vCPUs (Intel Xeon).", "HSE06 single point (68 atoms, 4 k-points, spin-polarised, cell with vacuum): 1.9 h on 16 vCPUs (Intel Xeon).", "Together these used 243 vCPU-hours.", "These runs were for 3 cuts of its faces together."]}}